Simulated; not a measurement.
{"formula": "C8H11N3O4Zn", "space_group": "P-1", "property": "orbital make-up of the electronic states", "method": {"name": "r²SCAN+rVV10, with Löwdin's projections of the states", "program": "our DFT code", "known_error": "In our tests on 61 crystals, our DFT code and VASP agreed within 0.05 eV on a centre and 1 point on a share nine times in ten, but another choice of orbitals often changes a share by 10 to 60% of itself, and typically moves a centre by 0.1 eV, or by 0.3 for an early metal's d and 0.7 for a metal's p."}, "notes": ["Our DFT code projects the states on free atoms' orbitals, made orthogonal by Löwdin's method, and our own script averages over energy, so counts and shares are approximate.", "A shell's centre is the mean energy of the middle 80% of its filled states, over all its element's atoms, and its marks are the means around their 10% and 90% points. Its count includes its share of the bonds, so a formally empty shell has one too.", "In our tests against measurement (in arXiv:1505.05245 and arXiv:2007.11150), r²SCAN put the d states of Zn and Cd 1.6 to 3.2 eV too high.", "Energies are from the valence-band top, and states are counted down to −12 eV, or −17 for Zn 3d. A shell may have gaps between its marks, so its centre is a mean and needn't be a level. Weight in a distant band can pull a mark far out, and the centre too.", "The shares of the highest filled and the lowest empty state are means over any states that are degenerate with them. Those within 0.3 eV can differ, since a flatter band nearby can outweigh that state.", "The rest of the states lies in shells that aren't named, such as most elements' outer s, or in no orbital, as between the atoms. Most metals' empty p shells aren't projected on, so their neighbours' counts and shares take in part of that weight.", "The remaining notes are on the crystal's structure and ground state.", "In a crystal of molecules, the gap in r²SCAN+rVV10 was typically 35 to 45% narrower than by G₀W₀ in our tests."], "caution": "Some of these results are doubtful; see the notes after them.", "values": {"filled_shells": {"Zn 3d": {"electrons_per_atom": 10.0, "centre_eV": -4.5, "lower_mark_eV": -6.0, "upper_mark_eV": -2.7}, "C 2p": {"electrons_per_atom": 2.5, "centre_eV": -5.18, "lower_mark_eV": -8.8, "upper_mark_eV": -2.1}, "O 2p": {"electrons_per_atom": 4.8, "centre_eV": -3.46, "lower_mark_eV": -7.7, "upper_mark_eV": -0.8}, "N 2p": {"electrons_per_atom": 3.9, "centre_eV": -4.62, "lower_mark_eV": -10.2, "upper_mark_eV": -0.5}, "H 1s": {"electrons_per_atom": 0.6, "centre_eV": -5.53, "lower_mark_eV": -9.2, "upper_mark_eV": -3.3}}, "shares_within_0.3_eV_of_the_valence_band_top_percent": {"N 2p": 36, "O 2p": 32, "C 2p": 23, "Zn 3d": 6, "H 1s": 1, "the rest": 2}, "shares_within_0.3_eV_of_the_conduction_band_bottom_percent": {"C 2p": 61, "N 2p": 33, "O 2p": 1, "H 1s": 1, "the rest": 5}, "shares_of_the_highest_filled_state_percent": {"N 2p": 66, "C 2p": 31, "O 2p": 2, "the rest": 1}, "shares_of_the_lowest_empty_state_percent": {"C 2p": 61, "N 2p": 32, "O 2p": 1, "H 1s": 1, "the rest": 5}}, "structure": {"cell": {"a": 7.41, "b": 8.291, "c": 8.926, "alpha": 97.64, "beta": 107.62, "gamma": 102.46}, "sites": [["Zn", "2i", 0.0794, 0.0943, 0.3953], ["C", "2i", 0.0309, 0.7214, 0.3525], ["C", "2i", 0.0484, 0.5616, 0.2632], ["C", "2i", 0.2025, 0.2552, 0.1394], ["C", "2i", 0.3325, 0.0374, 0.7245], ["C", "2i", 0.4178, 0.6088, 0.6687], ["C", "2i", 0.4467, 0.2977, 0.3852], ["C", "2i", 0.4581, 0.9188, 0.164], ["C", "2i", 0.4879, 0.589, 0.8266], ["O", "2i", 0.0229, 0.285, 0.5271], ["O", "2i", 0.072, 0.8537, 0.2989], ["O", "2i", 0.1987, 0.9522, 0.7656], ["O", "2i", 0.3016, 0.0906, 0.5958], ["N", "2i", 0.0149, 0.1926, 0.0448], ["N", "2i", 0.2574, 0.2295, 0.2925], ["N", "2i", 0.3268, 0.3442, 0.0772], ["H", "2i", 0.0191, 0.8109, 0.0753], ["H", "2i", 0.0164, 0.4559, 0.32], ["H", "2i", 0.0524, 0.4672, 0.8609], ["H", "2i", 0.0844, 0.8747, 0.9142], ["H", "2i", 0.1967, 0.5823, 0.2574], ["H", "2i", 0.2662, 0.5527, 0.5927], ["H", "2i", 0.3576, 0.8956, 0.2307], ["H", "2i", 0.391, 0.5151, 0.8779], ["H", "2i", 0.4323, 1.0178, 0.098], ["H", "2i", 0.4307, 0.8034, 0.0757], ["H", "2i", 0.4853, 0.2725, 0.5054]], "relaxed_in": "r²SCAN+rVV10", "starting_structure": "a measured one from the Crystallography Open Database"}, "ground_state": {"method": "r²SCAN+rVV10", "program": "our DFT code", "energy_above_hull_meV_per_atom": 135, "magnetic_order": "none"}, "notes_on_the_results": {"notes": ["What a shell has below the lowest energy that is counted, as in the 2s bands of N, O and F, is left out, so its count can be short. That limit may run through a band here, so the marks and centres of N 2p may depend on it.", "The remaining notes are on the crystal's structure and ground state.", "Its volume ends 6% smaller than in the measured structure from which it began. The calculation leaves out thermal and zero-point expansion."]}, "run_times": {"this_property": ["Our DFT code, r²SCAN+rVV10 single point with density of states (54 atoms, 48 k-points, 392-point k-mesh for the density of states): 76 s on 16 vCPUs (AMD EPYC)."]}}